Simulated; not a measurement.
{"series": "Ions by the loss of Cl from MCl2(C2H4), in the gas", "what_changes": "the central atom, M", "about": "These values are gathered from the members' own records, and the series may have further members that aren't given here. A pair of members is compared in the methods that have both. The methods disagree on it if two put it in opposite orders, each by more than any stated margin, and it's otherwise too close to tell if one is within that margin. Signs are counted likewise. A percentage is null where the mean size is within the margin. Agreement between methods doesn't show that they're right.", "quantities": [{"quantity": "the threshold at 0 K of dissociative attachment, with the electron on what is lost, in eV", "methods_and_checks": ["A threshold is the least energy that an electron has to bring for the parts at rest, with no barrier or resonance calculated, and a negative one means that the step gives out energy. Single points in PySCF, in a triple-zeta basis with diffuse functions (quadruple zeta for CCSD(T)), on ωB97X-D3(BJ) structures, with a shared spin–orbit shift and, unless the value is vertical, zero-point energy. A member may never have been made. Each ion has the lowest form that any start reached. Other isomers weren't searched for, and may lie lower. Thresholds of attachment aren't checked against measurements."], "members": [{"member": "e⁻ + CoCl2(C2H4) → CoCl(C2H4) + Cl⁻", "note": "In the reference determinant of B2GP-PLYP-D3(BJ), CoCl(C2H4) is a mixture of spins (⟨S²⟩ is 2.41, against 2.00 for a pure triplet), which makes B2GP-PLYP-D3(BJ) less sure.", "ωB97M-V": -0.56, "PBE0-D3(BJ)": -0.53, "r²SCAN-D4": -0.73, "B2GP-PLYP-D3(BJ)": -0.51, "CCSD(T)": -0.56}, {"member": "e⁻ + NiCl2(C2H4) → NiCl(C2H4) + Cl⁻", "note": "In the reference determinant of B2GP-PLYP-D3(BJ), NiCl(C2H4) is a mixture of spins (⟨S²⟩ is 0.91, against 0.75 for a pure doublet), which makes B2GP-PLYP-D3(BJ) less sure.", "ωB97M-V": -0.91, "PBE0-D3(BJ)": -0.88, "r²SCAN-D4": -0.86, "B2GP-PLYP-D3(BJ)": -1.34, "CCSD(T)": -1.02}, {"member": "e⁻ + ZnCl2(C2H4) → ZnCl(C2H4) + Cl⁻", "ωB97M-V": 0.7, "PBE0-D3(BJ)": 0.55, "r²SCAN-D4": 0.47, "B2GP-PLYP-D3(BJ)": 0.68, "CCSD(T)": 0.78}, {"member": "e⁻ + SiCl2(C2H4) → SiCl(C2H4) + Cl⁻", "ωB97M-V": 0.96, "PBE0-D3(BJ)": 0.99, "r²SCAN-D4": 0.96, "B2GP-PLYP-D3(BJ)": 1.01, "CCSD(T)": 1.06}, {"member": "e⁻ + GeCl2(C2H4) → GeCl(C2H4) + Cl⁻", "note": "GeCl2(C2H4) has its C2H4 only loosely held, 2.8 Å from Ge at the nearest, with no true bond.", "ωB97M-V": 0.09, "PBE0-D3(BJ)": 0.02, "r²SCAN-D4": -0.07, "B2GP-PLYP-D3(BJ)": 0.14, "CCSD(T)": 0.12}, {"member": "e⁻ + SnCl2(C2H4) → SnCl(C2H4) + Cl⁻", "ωB97M-V": 0.2, "PBE0-D3(BJ)": 0.14, "r²SCAN-D4": 0.06, "B2GP-PLYP-D3(BJ)": 0.24, "CCSD(T)": 0.23}], "agreement": {"margin": 0.05, "all methods": {"on_each_member's_sign": {"agree": 5, "disagree": 1}, "on_each_pair's_order": {"agree": 15, "disagree": 0}}, "PBE0-D3(BJ) against ωB97M-V": {"on_each_member's_sign": {"agree": 5, "disagree": 0, "too_close_to_tell": 1}, "on_each_pair's_order": {"agree": 15, "disagree": 0}, "mean_difference": -0.0317, "mean_absolute_difference_as_percent_of_the_mean_size": 10.8, "mean_absolute_difference_in_changes_between_members_as_percent_of_their_mean_size": 9.7}, "r²SCAN-D4 against ωB97M-V": {"on_each_member's_sign": {"agree": 5, "disagree": 1}, "on_each_pair's_order": {"agree": 15, "disagree": 0}, "mean_difference": -0.108, "mean_absolute_difference_as_percent_of_the_mean_size": 21.9, "mean_absolute_difference_in_changes_between_members_as_percent_of_their_mean_size": 14.6}, "B2GP-PLYP-D3(BJ) against ωB97M-V": {"on_each_member's_sign": {"agree": 6, "disagree": 0}, "on_each_pair's_order": {"agree": 15, "disagree": 0}, "mean_difference": -0.0433, "mean_absolute_difference_as_percent_of_the_mean_size": 18.7, "mean_absolute_difference_in_changes_between_members_as_percent_of_their_mean_size": 19.8}, "CCSD(T) against ωB97M-V": {"on_each_member's_sign": {"agree": 6, "disagree": 0}, "on_each_pair's_order": {"agree": 15, "disagree": 0}, "mean_difference": 0.0217, "mean_absolute_difference_as_percent_of_the_mean_size": 10.2, "mean_absolute_difference_in_changes_between_members_as_percent_of_their_mean_size": 9.7}}}, {"quantity": "the threshold at 0 K of dissociative ionisation, in eV", "methods_and_checks": ["A threshold is the least energy that an electron has to bring for the parts at rest, with no barrier or resonance calculated, and a negative one means that the step gives out energy. Single points in PySCF, in a triple-zeta basis with diffuse functions (quadruple zeta for CCSD(T)), on ωB97X-D3(BJ) structures, with a shared spin–orbit shift and, unless the value is vertical, zero-point energy. A member may never have been made. Each ion has the lowest form that any start reached. Other isomers weren't searched for, and may lie lower. The check that follows covers only the members that are marked as within it. On 16 measured thresholds of dissociative ionisation (of halomethanes, three hydrides and three carbonyls), ωB97M-V is off by a mean of 0.25 eV (2.1%), which passes the limit of 3% that was set beforehand, as do its trends."], "members": [{"member": "e⁻ + CoCl2(C2H4) → CoCl(C2H4)⁺ + Cl + 2 e⁻", "ωB97M-V": 11.22, "PBE0-D3(BJ)": 11.14, "r²SCAN-D4": 11.29, "B2GP-PLYP-D3(BJ)": 11.14, "CCSD(T)": 11.24}, {"member": "e⁻ + NiCl2(C2H4) → NiCl(C2H4)⁺ + Cl + 2 e⁻", "ωB97M-V": 11.29, "PBE0-D3(BJ)": 11.24, "r²SCAN-D4": 11.38, "B2GP-PLYP-D3(BJ)": 11.27, "CCSD(T)": 11.37}, {"member": "e⁻ + ZnCl2(C2H4) → ZnCl(C2H4)⁺ + Cl + 2 e⁻", "ωB97M-V": 11.04, "PBE0-D3(BJ)": 11.0, "r²SCAN-D4": 11.09, "B2GP-PLYP-D3(BJ)": 10.98, "CCSD(T)": 11.06}, {"member": "e⁻ + SiCl2(C2H4) → SiCl(C2H4)⁺ (rearranged) + Cl + 2 e⁻", "note": "SiCl(C2H4)⁺ has 1 stretched or broken Si–C bond (2.63 Å). So this value isn't comparable with an intact ion's.", "ωB97M-V": 11.63, "PBE0-D3(BJ)": 11.89, "r²SCAN-D4": 12.0, "B2GP-PLYP-D3(BJ)": 11.64, "CCSD(T)": 11.76}, {"member": "e⁻ + GeCl2(C2H4) → GeCl(C2H4)⁺ + Cl + 2 e⁻", "note": "GeCl2(C2H4) has its C2H4 only loosely held, 2.8 Å from Ge at the nearest, with no true bond.", "ωB97M-V": 10.68, "PBE0-D3(BJ)": 10.71, "r²SCAN-D4": 10.8, "B2GP-PLYP-D3(BJ)": 10.65, "CCSD(T)": 10.72}, {"member": "e⁻ + SnCl2(C2H4) → SnCl(C2H4)⁺ + Cl + 2 e⁻", "ωB97M-V": 10.51, "PBE0-D3(BJ)": 10.49, "r²SCAN-D4": 10.58, "B2GP-PLYP-D3(BJ)": 10.45, "CCSD(T)": 10.51}], "agreement": {"margin": 0.05, "all methods": {"on_each_member's_sign": {"agree": 6, "disagree": 0}, "on_each_pair's_order": {"agree": 15, "disagree": 0}}, "PBE0-D3(BJ) against ωB97M-V": {"on_each_member's_sign": {"agree": 6, "disagree": 0}, "on_each_pair's_order": {"agree": 15, "disagree": 0}, "mean_difference": 0.0167, "mean_absolute_difference_as_percent_of_the_mean_size": 0.7, "mean_absolute_difference_in_changes_between_members_as_percent_of_their_mean_size": 25.8}, "r²SCAN-D4 against ωB97M-V": {"on_each_member's_sign": {"agree": 6, "disagree": 0}, "on_each_pair's_order": {"agree": 15, "disagree": 0}, "mean_difference": 0.128, "mean_absolute_difference_as_percent_of_the_mean_size": 1.2, "mean_absolute_difference_in_changes_between_members_as_percent_of_their_mean_size": 23.3}, "B2GP-PLYP-D3(BJ) against ωB97M-V": {"on_each_member's_sign": {"agree": 6, "disagree": 0}, "on_each_pair's_order": {"agree": 15, "disagree": 0}, "mean_difference": -0.04, "mean_absolute_difference_as_percent_of_the_mean_size": 0.4, "mean_absolute_difference_in_changes_between_members_as_percent_of_their_mean_size": 7.9}, "CCSD(T) against ωB97M-V": {"on_each_member's_sign": {"agree": 6, "disagree": 0}, "on_each_pair's_order": {"agree": 15, "disagree": 0}, "mean_difference": 0.0483, "mean_absolute_difference_as_percent_of_the_mean_size": 0.4, "mean_absolute_difference_in_changes_between_members_as_percent_of_their_mean_size": 11.2}}}, {"quantity": "the threshold at 0 K of dissociative attachment, with the electron on what remains, in eV", "methods_and_checks": ["A threshold is the least energy that an electron has to bring for the parts at rest, with no barrier or resonance calculated, and a negative one means that the step gives out energy. Single points in PySCF, in a triple-zeta basis with diffuse functions (quadruple zeta for CCSD(T)), on ωB97X-D3(BJ) structures, with a shared spin–orbit shift and, unless the value is vertical, zero-point energy. A member may never have been made. Each ion has the lowest form that any start reached. Other isomers weren't searched for, and may lie lower. Thresholds of attachment aren't checked against measurements."], "members": [{"member": "e⁻ + CoCl2(C2H4) → CoCl(C2H4)⁻ + Cl", "note": "In ωB97M-V, CoCl(C2H4)⁻ is a mixture of spins (⟨S²⟩ is 1.00, against 0.75 for a pure doublet), and no energy is corrected for that.", "ωB97M-V": 2.18, "PBE0-D3(BJ)": 2.18, "r²SCAN-D4": 1.89, "B2GP-PLYP-D3(BJ)": 1.93, "CCSD(T)": 1.87}, {"member": "e⁻ + NiCl2(C2H4) → NiCl(C2H4)⁻ + Cl", "note": "ωB97M-V is 0.70 eV from CCSD(T) for this value, so the main value is unsure. CCSD(T) is unsure, since its triples move it by 0.78 eV for this value. Its own record has more doubts.", "ωB97M-V": 1.37, "PBE0-D3(BJ)": 1.35, "r²SCAN-D4": 1.08, "B2GP-PLYP-D3(BJ)": 0.02, "CCSD(T)": 0.67}, {"member": "e⁻ + ZnCl2(C2H4) → ZnCl(C2H4)⁻ (as loosely held pieces) + Cl", "note": "ZnCl(C2H4)⁻ has 2 stretched or broken Zn–C bonds (4.10, 4.22 Å). Without the long bonds, its pieces are ZnCl (Hirshfeld charge -0.88) and C2H4 (Hirshfeld charge -0.12). So this value isn't comparable with an intact ion's.", "ωB97M-V": 2.43, "PBE0-D3(BJ)": 2.44, "r²SCAN-D4": 2.53, "B2GP-PLYP-D3(BJ)": 2.39, "CCSD(T)": 2.51}, {"member": "e⁻ + SiCl2(C2H4) → SiCl(C2H4)⁻ + Cl", "ωB97M-V": 2.28, "PBE0-D3(BJ)": 2.32, "r²SCAN-D4": 2.38, "B2GP-PLYP-D3(BJ)": 2.29, "CCSD(T)": 2.25}, {"member": "e⁻ + GeCl2(C2H4) → GeCl(C2H4)⁻ + Cl", "note": "GeCl2(C2H4) has its C2H4 only loosely held, 2.8 Å from Ge at the nearest, with no true bond.", "ωB97M-V": 1.75, "PBE0-D3(BJ)": 1.68, "r²SCAN-D4": 1.67, "B2GP-PLYP-D3(BJ)": 1.73, "CCSD(T)": 1.6}, {"member": "e⁻ + SnCl2(C2H4) → SnCl(C2H4)⁻ + Cl", "ωB97M-V": 2.12, "PBE0-D3(BJ)": 2.04, "r²SCAN-D4": 2.03, "B2GP-PLYP-D3(BJ)": 2.1, "CCSD(T)": 1.97}], "agreement": {"margin": 0.05, "all methods": {"on_each_member's_sign": {"agree": 5, "disagree": 0, "too_close_to_tell": 1}, "on_each_pair's_order": {"agree": 14, "disagree": 1}}, "PBE0-D3(BJ) against ωB97M-V": {"on_each_member's_sign": {"agree": 6, "disagree": 0}, "on_each_pair's_order": {"agree": 15, "disagree": 0}, "mean_difference": -0.02, "mean_absolute_difference_as_percent_of_the_mean_size": 1.8, "mean_absolute_difference_in_changes_between_members_as_percent_of_their_mean_size": 12.4}, "r²SCAN-D4 against ωB97M-V": {"on_each_member's_sign": {"agree": 6, "disagree": 0}, "on_each_pair's_order": {"agree": 14, "disagree": 1}, "mean_difference": -0.0917, "mean_absolute_difference_as_percent_of_the_mean_size": 7.8, "mean_absolute_difference_in_changes_between_members_as_percent_of_their_mean_size": 45.0}, "B2GP-PLYP-D3(BJ) against ωB97M-V": {"on_each_member's_sign": {"agree": 5, "disagree": 0, "too_close_to_tell": 1}, "on_each_pair's_order": {"agree": 14, "disagree": 1}, "mean_difference": -0.278, "mean_absolute_difference_as_percent_of_the_mean_size": 13.9, "mean_absolute_difference_in_changes_between_members_as_percent_of_their_mean_size": 108.1}, "CCSD(T) against ωB97M-V": {"on_each_member's_sign": {"agree": 6, "disagree": 0}, "on_each_pair's_order": {"agree": 14, "disagree": 1}, "mean_difference": -0.21, "mean_absolute_difference_as_percent_of_the_mean_size": 11.7, "mean_absolute_difference_in_changes_between_members_as_percent_of_their_mean_size": 68.2}}}]}